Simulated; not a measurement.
{"title": "First ligand exchange, on hydroxylated α-Al₂O₃(0001), with 15.3 bridging OH per nm²: AlHMe₂ monomer binds at O–H and loses H as H₂", "sort": "first ligand exchange", "process": "Steps of this sort occur in a precursor's half-cycle of atomic layer deposition. These molecules and this surface are one of many combinations that were calculated for comparison, and need not be a working process.", "equation": "O–H* + AlHMe₂ → O–AlMe₂* + H₂", "notation": "A star marks what is bound to the surface. Me is methyl. AlHMe₂ arrives as a monomer. Such compounds can form dimers or chains, and the energies leave out what it takes to part those.", "surface": "hydroxylated α-Al₂O₃(0001), with 15.3 bridging OH per nm²", "molecules": ["AlHMe₂, hydridodimethylaluminium (DMAH)", "H₂, hydrogen"], "series": [{"series": "on several surfaces: AlHMe₂ monomer binds at X–H and loses H as H₂", "what_changes": "the surface", "here": "hydroxylated α-Al₂O₃(0001), with 15.3 bridging OH per nm²"}, {"series": "on hydroxylated α-Al₂O₃(0001), with 15.3 bridging OH per nm²: AlMe₂L binds at O–H and loses L as HL", "what_changes": "the ligand L", "here": "H (monomer)"}, {"series": "on hydroxylated α-Al₂O₃(0001), with 15.3 bridging OH per nm²: a precursor of Al binds at O–H and loses H as H₂", "what_changes": "the rest of the precursor", "here": "AlHMe₂ monomer"}, {"series": "on hydroxylated α-Al₂O₃(0001), with 15.3 bridging OH per nm²: AlHMe₂ monomer binds at O–H and loses L as HL", "what_changes": "which ligand L reacts", "here": "H"}], "method": {"slab": "The slab was cut from the bulk crystal, with 4 Al–O₃–Al layers, of which the lowest is held. Each outer Al was replaced by three H. Its back is bare and relaxed. The cell has r²SCAN+rVV10's own lattice constants. For this record DFT relaxed all but the 35 held atoms of the slab's 154 (Al₄₉H₂₁O₈₄), in a periodic cell of 12.58 by 12.58 Å at 120° (1.37 nm²) that is 25 Å high. Any DFT that went into making the slab beforehand, as for its lattice constants, was done in our DFT code, another plane-wave PAW code.", "dft": "Plane-wave PAW DFT in VASP 6.6.1, with a cutoff of 500 eV, the Γ point alone, Gaussian smearing of 0.01 eV and a dipole correction. Each gas is one molecule in a box, at the same cutoff. The PAW datasets are VASP's Al, C_GW_new, H_GW and O_GW_new, whose projectors are applied in real space on slabs. Structures were converged on r²SCAN+rVV10's own forces, to 0.03 eV/Å unless a doubt says otherwise, by our optimiser, in which a learned potential only chooses the next point. Each energy is then a single point from a fresh start, with its total moment held at a whole number. Where a closed shell on a slab had orbitals that polarise easily, or a narrow gap, a start with opposed moments was tried too, and a triplet if that won, if the gap was narrow or, in r²SCAN+rVV10, if one atom had filled and empty levels close together. A molecule with a small gap was tried at other total moments. Other methods began from r²SCAN+rVV10's moments, and on a slab kept an open shell's total. The lowest state is given, and that search can miss a lower one. The values in HSE06-D3(BJ), rev-vdW-DF2 and RPBE are such single points on r²SCAN+rVV10's structures, and not those methods' own minima or saddles. RPBE has no dispersion term, so can put a state that dispersion binds, as it does a large adsorbed molecule, far too high. Short launches in RPBE start each run, seed its spins, and print the charges of r²SCAN+rVV10's orbitals, which they then hold still. Their energies and forces, of which VASP can warn, aren't used.", "search": "Paths were searched with the potential PET-MAD (PET-MAD-S 1.6, learned from r²SCAN without spin), with D3(BJ) added. From 14 choices of reacting atoms it relaxed 224 poses with the bonds half made, tried to climb from 32 of them to saddles, and drove the bonds from 20 other starts, and found 45 paths, repeats included. The choices were of these sorts: at an OH bonded to two Al, with that group's own hydrogen; at an OH bonded to two Al, with the proton of a neighbour, an OH bonded to two Al; at an OH bonded to two Al, with that group's own hydrogen, from a start that also touches an OH bonded to two Al. A second learned potential made 180 further searches for saddles and relaxed 200 poses of the adsorbed gas. 7 of the lowest paths were then tried in DFT. The record gives one that runs downhill from the gas if there is one, and otherwise the lowest, preferring those without side reactions. Each saddle has a negative curvature in DFT, and was followed down on both sides. A lower path, or another reaction altogether, may exist. Any barrier between the gas and the path's start wasn't searched for in DFT.", "zero_point_terms": "They are harmonic, from the vibrations of 17 atoms at and around the reacting bonds, with all the others held. Each is for r²SCAN+rVV10's own states, and needn't suit a method whose value is between others. DFT's are from central differences of 0.03 Å, which soften the turning of an X–H, so that a free H₂'s or HF's reads up to about 200i cm⁻¹. "}, "known_errors": ["This sort of step missed our check against measurements. Against 4 measured apparent activation energies, of silanes with silica's OH and of water with Al–CH₃, with zero-point terms added, r²SCAN+rVV10 was off by 0.27 eV on average (31% of their mean size), and too low in 2. On the same structures the error was 0.26 eV (30%) in HSE06-D3(BJ), 0.28 eV (33%) in rev-vdW-DF2, 0.48 eV (56%) in RPBE. Of 5 differences over 0.3 eV between those cases, r²SCAN+rVV10 had the right sign in 3, and was off by 0.45 eV (55%) on average. One reference was measured in supercritical CO₂, and one is our slope through two measured rates. No barrier of a metal precursor, or on a nitride, was checked. As a rough test of energies, one molecule's ligand exchanges in r²SCAN+rVV10 released this share of a whole cycle's measured heat, which includes the film's condensation: 72% for Al₂O₃. These checks, and any counts of repeated searches, are from calculations in our DFT code, another code. On our DFT code's structures for 81 cases, VASP's barriers and energies differed from that code's by a mean 0.016 eV in r²SCAN+rVV10 (1.4% of their mean size), by 0.009 eV or less in HSE06-D3(BJ) and RPBE (under 1%), and by 0.031 eV in rev-vdW-DF2 (3%). In the 38 quickest of 64 cases that were repeated whole, r²SCAN+rVV10's values differed by a median 0.013 eV (1%). But three of those searches ended with another path or site, and had values up to fourfold, or 1.5 eV, apart.", "In 97 random steps of this kind, searched with one potential, a second search with twice the tries found a path more than 0.1 eV lower, or one with no barrier, in 16, where barriers averaged 0.9 eV. Three slower ones hadn't ended, and neither search can find a mechanism that wasn't among its routes.", "In our DFT code, a finer k-mesh moved barriers and reaction energies by under 0.01 eV on average (under 1%), and by 0.17 eV at most.", "Energies are electronic ones, extrapolated to no smearing, with no zero-point, thermal or entropy terms and no spin–orbit coupling. They hold for this slab and coverage, and the slab's size wasn't varied for this case."], "doubts": ["Some of these results are doubtful; see the notes after them."], "reacting_bonds": {"site_and_mechanism": "at an OH bonded to two Al, with the proton of a neighbour, an OH bonded to two Al", "bonds_to_form": ["H151–H156", "Al155–O114"], "bonds_to_break": ["O128–H151", "Al155–H156"]}, "outcome": "One saddle was found on the path.", "values": [{"quantity": "barrier", "definition": "The energy of the saddle less that of the adsorbed complex. The path itself starts 0.41 eV above the latter, and no barrier between those two was calculated.", "eV": {"r²SCAN+rVV10": 0.42, "HSE06-D3(BJ)": 0.47, "rev-vdW-DF2": 0.39, "RPBE": 0.43}, "agreement": "The slab's 3 methods with dispersion span 0.08 eV, or 19% of r²SCAN+rVV10's value.", "zero_point_term_to_add_eV": {"r²SCAN+rVV10": -0.1}}, {"quantity": "saddle's energy from the gas", "definition": "The energy of the saddle less that of the reactants apart. It's negative where the saddle lies below the gas's level.", "eV": {"r²SCAN+rVV10": -1.5, "HSE06-D3(BJ)": -1.48, "rev-vdW-DF2": -1.32, "RPBE": -0.29}, "agreement": "The slab's 3 methods with dispersion agree on the sign, and span 0.18 eV, or 12% of r²SCAN+rVV10's value. RPBE, without dispersion, has the same sign as r²SCAN+rVV10.", "zero_point_term_to_add_eV": {"r²SCAN+rVV10": -0.01}}, {"quantity": "reverse barrier", "definition": "The energy of the saddle less that of the path's end.", "eV": {"r²SCAN+rVV10": 0.69, "HSE06-D3(BJ)": 0.69, "rev-vdW-DF2": 0.7, "RPBE": 0.8}, "agreement": "The slab's 3 methods with dispersion span 0.01 eV, or 1% of r²SCAN+rVV10's value.", "zero_point_term_to_add_eV": {"r²SCAN+rVV10": 0.04}}, {"quantity": "adsorption energy", "definition": "The energy of the adsorbed complex less that of the reactants apart. It's negative where the gas binds, before it reacts. Only places near the reacting sites were searched.", "eV": {"r²SCAN+rVV10": -1.92, "HSE06-D3(BJ)": -1.95, "rev-vdW-DF2": -1.72, "RPBE": -0.73}, "agreement": "The slab's 3 methods with dispersion agree on the sign, and span 0.23 eV, or 12% of r²SCAN+rVV10's value. RPBE, without dispersion, has the same sign as r²SCAN+rVV10.", "zero_point_term_to_add_eV": {"r²SCAN+rVV10": 0.08}}, {"quantity": "reaction energy", "definition": "The energy of the products apart less that of the reactants apart. It's negative where the step releases energy. The surface after was relaxed from this path's end, and may not be in its lowest form.", "eV": {"r²SCAN+rVV10": -2.09, "HSE06-D3(BJ)": -2.06, "rev-vdW-DF2": -1.93, "RPBE": -1.15}, "agreement": "The slab's 3 methods with dispersion agree on the sign, and span 0.16 eV, or 8% of r²SCAN+rVV10's value. RPBE, without dispersion, has the same sign as r²SCAN+rVV10.", "zero_point_term_to_add_eV": {"r²SCAN+rVV10": -0.13}}, {"quantity": "reaction energy to the lowest product found", "definition": "The same equation's energy, to the lowest product of a separate search over sites and conformers, which a learned potential proposed and DFT relaxed. No path to that product was calculated. This case's series take this value. Its route or site, before it relaxed: at an OH bonded to two Al, with the proton of a neighbour, an OH bonded to two Al. In it O114 is bonded to H135, Al110, Al155 and Al100; O128 is bonded to Al155, Al109 and Al100; Al155 is bonded to O128, O114, C157 and C161.", "eV": {"r²SCAN+rVV10": -2.47, "HSE06-D3(BJ)": -2.45, "rev-vdW-DF2": -2.29, "RPBE": -1.43}, "agreement": "The slab's 3 methods with dispersion agree on the sign, and span 0.18 eV, or 7% of r²SCAN+rVV10's value. RPBE, without dispersion, has the same sign as r²SCAN+rVV10."}, {"quantity": "reaction energy before anything leaves", "definition": "The energy of the path's end less that of the reactants apart.", "eV": {"r²SCAN+rVV10": -2.19, "HSE06-D3(BJ)": -2.17, "rev-vdW-DF2": -2.02, "RPBE": -1.09}, "agreement": "The slab's 3 methods with dispersion agree on the sign, and span 0.17 eV, or 8% of r²SCAN+rVV10's value. RPBE, without dispersion, has the same sign as r²SCAN+rVV10.", "zero_point_term_to_add_eV": {"r²SCAN+rVV10": -0.05}}, {"quantity": "desorption energy of what leaves", "definition": "The energy of the products apart less that of the path's end. It includes the surface's relaxation afterwards, and no barrier to it was searched for.", "eV": {"r²SCAN+rVV10": 0.1, "HSE06-D3(BJ)": 0.12, "rev-vdW-DF2": 0.09, "RPBE": -0.05}, "agreement": "The slab's 3 methods with dispersion agree on the sign, and span 0.03 eV. RPBE, without dispersion, has the opposite sign to r²SCAN+rVV10.", "zero_point_term_to_add_eV": {"r²SCAN+rVV10": -0.08}}], "rate_constants": {"about": "log₁₀ of rates in s⁻¹ over one saddle at one site, by harmonic transition-state theory. Each takes its method's energies, and r²SCAN+rVV10's quantum vibrations of the atoms that the zero-point terms cover, with those under 50 cm⁻¹ raised to that. The spread is that of the methods with dispersion. It isn't the whole error, since tunnelling, other paths, anharmonic motion and the other atoms' entropy are left out. None is given where a barrier is too low for the theory, or from a molecule that the method binds by under 3kT. They haven't been checked against measurements, and aren't rates of growth or etching.", "tables": [{"of": "From the adsorbed complex over the saddle. The molecule can desorb instead, so this doesn't rank gases by how readily they react.", "rates": [{"celsius": 100, "log10_per_second": {"r²SCAN+rVV10": 8.3, "HSE06-D3(BJ)": 7.6, "rev-vdW-DF2": 8.6, "RPBE": 8.0}, "spread_in_decades": 1.0}, {"celsius": 200, "log10_per_second": {"r²SCAN+rVV10": 9.2, "HSE06-D3(BJ)": 8.7, "rev-vdW-DF2": 9.4, "RPBE": 9.0}, "spread_in_decades": 0.7}, {"celsius": 300, "log10_per_second": {"r²SCAN+rVV10": 9.8, "HSE06-D3(BJ)": 9.4, "rev-vdW-DF2": 10.0, "RPBE": 9.7}, "spread_in_decades": 0.6}, {"celsius": 400, "log10_per_second": {"r²SCAN+rVV10": 10.2, "HSE06-D3(BJ)": 9.8, "rev-vdW-DF2": 10.4, "RPBE": 10.1}, "spread_in_decades": 0.6}]}]}, "notes": ["HSE06-D3(BJ)'s exact exchange is on VASP's coarser grid (PRECFOCK = Fast). "], "states": {"about": "All of these are r²SCAN+rVV10's, unless a key names another method. An atom's number is its place in the cell, and a bonded neighbour is any atom within about 1.3 times the sum of the covalent radii, which at a saddle can be a mere contact. Energies count from the surface before the step, with any arriving gas far away. An imaginary wavenumber is from DFT's curvature along a direction that the optimiser's model gave, so its size is roughly a lower limit. Stiff vibrations are the harmonic ones above 1300 cm⁻¹, of the atoms around the reacting bonds alone. A slab's gap and edges are those of the whole thin slab at its k-points, surface states and underside included, so they aren't the material's own. Where a molecule has no bound empty level, its LUMO is a state of its box. The dipole is the whole cell's, and is positive where its positive end is on top. Bader's charges are from VASP's smooth valence density, in basins that critic2 found, and in tests lay up to 0.23 e from those of our DFT code (about 6% of Si's, and 10% of H's). ", "in_order": [{"state": "the surface before the step", "is": "a minimum", "lengths_Å": {"O128–H151": 0.97}, "stiff_vibrations_per_cm": [3583, 3807], "bonded_neighbours_Å": {"O114": "H135 0.96, Al110 1.83, Al100 1.94", "O128": "H151 0.97, Al109 1.82, Al100 1.92", "H151": "O128 0.97"}, "bader_charges_e": {"O114": -1.45, "O128": -1.53, "H151": 0.68}, "gap_eV": {"r²SCAN+rVV10": 4.97, "HSE06-D3(BJ)": 5.65}, "band_edges_from_the_vacuum_eV": {"r²SCAN+rVV10": {"highest_filled": -5.57, "lowest_empty": -0.6}, "HSE06-D3(BJ)": {"highest_filled": -6.32, "lowest_empty": -0.67}}, "dipole_e_Å": 0.85}, {"state": "the arriving gas", "is": "a molecule of AlC₂H₇", "lengths_Å": {"Al155–H156": 1.59}, "bonded_neighbours_Å": {"Al155": "H156 1.59, C157 1.95, C161 1.95", "H156": "Al155 1.59"}, "bader_charges_e": {"Al155": 2.22, "H156": -0.73}, "homo_lumo_gap_eV": {"r²SCAN+rVV10": 5.48, "HSE06-D3(BJ)": 6.14}}, {"state": "the adsorbed complex", "is": "a minimum off the path, the lowest that was found with the gas whole, which may lie at another site", "energy_eV": -1.92, "lengths_Å": {"Al155–H156": 1.63, "Al155–O128": 1.9, "Al155–H151": 2.34}, "bonded_neighbours_Å": {"O128": "H151 0.99, Al109 1.90, Al155 1.90, Al100 2.15", "H151": "O128 0.99", "Al155": "H156 1.63, O128 1.90, C161 1.98, C157 1.98", "H156": "Al155 1.63"}, "bader_charges_e": {"O128": -1.57, "H151": 0.69, "Al155": 2.31, "H156": -0.73, "sum over the atoms from the gas": 0.05}, "gap_eV": {"r²SCAN+rVV10": 5.33, "HSE06-D3(BJ)": 5.86}, "dipole_e_Å": 0.31, "other_bonds_since_the_reactants": "O128–Al155 formed"}, {"state": "the path's start", "is": "a minimum", "energy_eV": -1.51, "lengths_Å": {"H151–H156": 1.24, "Al155–O114": 1.79, "O128–H151": 1.07, "Al155–H156": 1.73}, "other_bonds_since_the_reactants": "O128–H135 formed, and O114–H135 parted"}, {"state": "the saddle", "is": "a saddle", "energy_eV": -1.5, "lengths_Å": {"H151–H156": 1.06, "Al155–O114": 1.77, "O128–H151": 1.18, "Al155–H156": 1.77}, "angles_deg": {"O128–H151–H156": 175, "Al155–H156–H151": 102, "H156–Al155–O114": 97}, "imaginary_wavenumber_per_cm": 253, "bonded_neighbours_Å": {"O114": "Al155 1.77, Al110 1.80, Al100 1.90", "O128": "H135 0.99, H151 1.18, Al109 1.87, Al100 2.07", "H151": "O128 1.18", "Al155": "H156 1.77, O114 1.77, C161 1.97, C157 1.98", "H156": "Al155 1.77"}, "bader_charges_e": {"O114": -1.65, "O128": -1.44, "H151": 0.49, "Al155": 2.33, "H156": -0.6}, "gap_eV": {"r²SCAN+rVV10": 4.93, "HSE06-D3(BJ)": 5.51}, "dipole_e_Å": 0.33, "other_bonds_since_the_reactants": "O128–H135 formed, and O114–H135 parted"}, {"state": "the path's end", "is": "a minimum", "energy_eV": -2.19, "lengths_Å": {"H151–H156": 0.75, "Al155–O114": 1.77, "O128–H151": 2.5, "Al155–H156": 3.45}, "bonded_neighbours_Å": {"O114": "Al155 1.77, Al110 1.81, Al100 1.93", "O128": "H135 0.97, Al109 1.80, Al100 1.90", "H151": "H156 0.75", "Al155": "O114 1.77, O129 1.97, C161 1.99, C157 1.99", "H156": "H151 0.75"}, "bader_charges_e": {"O114": -1.65, "O128": -1.52, "H151": 0.05, "Al155": 2.37, "H156": -0.05}, "gap_eV": {"r²SCAN+rVV10": 4.92, "HSE06-D3(BJ)": 5.51}, "dipole_e_Å": 0.41, "other_bonds_since_the_reactants": "O128–H135 and O129–Al155 formed, and O114–H135 parted"}, {"state": "the surface after the step", "is": "a minimum", "lengths_Å": {"Al155–O114": 1.77}, "bonded_neighbours_Å": {"O114": "Al155 1.77, Al110 1.81, Al100 1.93", "O128": "H135 0.97, Al109 1.80, Al100 1.89", "Al155": "O114 1.77, O129 1.96, C161 1.99, C157 1.99"}, "bader_charges_e": {"O114": -1.65, "O128": -1.52, "Al155": 2.37}, "gap_eV": {"r²SCAN+rVV10": 4.86, "HSE06-D3(BJ)": 5.43}, "band_edges_from_the_vacuum_eV": {"r²SCAN+rVV10": {"highest_filled": -5.79, "lowest_empty": -0.93}, "HSE06-D3(BJ)": {"highest_filled": -6.42, "lowest_empty": -0.99}}, "dipole_e_Å": 0.41, "other_bonds_since_the_reactants": "O128–H135 and O129–Al155 formed, and O114–H135 parted"}, {"state": "the leaving gas", "is": "a molecule of H₂", "lengths_Å": {"H151–H156": 0.74}, "stiff_vibrations_per_cm": [4380], "bonded_neighbours_Å": {"H151": "H156 0.74", "H156": "H151 0.74"}, "bader_charges_e": {"H151": 0.02, "H156": -0.02}, "homo_lumo_gap_eV": {"r²SCAN+rVV10": 10.86, "HSE06-D3(BJ)": 11.46}}]}, "structures": {"about": "Positions in Å of the reacting groups and the atoms that hold them, with the vacuum along +z. The slab is periodic in its plane, so two bonded atoms may be printed a cell apart. The minima and saddles are r²SCAN+rVV10's.", "the path's start": "Al100 1.74 5.24 11.37; Al109 3.60 3.08 11.69; Al110 2.67 7.77 11.74; O114 1.64 6.62 12.66; O128 3.31 4.65 12.69; O129 2.27 9.31 12.61; H135 4.05 5.31 12.66; H151 2.81 4.74 13.63; Al155 1.70 6.61 14.45; H156 2.12 4.94 14.64; C157 3.21 7.55 15.35; H158 2.98 7.60 16.42; H159 3.34 8.58 15.02; H160 4.18 7.04 15.29; C161 -0.02 6.86 15.38; H162 0.13 6.71 16.46; H163 -0.44 7.87 15.28; H164 -0.80 6.17 15.06", "the saddle": "Al100 1.76 5.23 11.39; Al109 3.59 3.09 11.69; Al110 2.67 7.77 11.74; O114 1.64 6.63 12.67; O128 3.28 4.65 12.66; O129 2.27 9.31 12.61; H135 4.04 5.29 12.63; H151 2.78 4.78 13.72; Al155 1.73 6.62 14.44; H156 2.27 4.95 14.63; C157 3.19 7.61 15.36; H158 2.95 7.68 16.42; H159 3.31 8.64 14.99; H160 4.17 7.12 15.32; C161 0.01 6.68 15.40; H162 0.18 6.53 16.47; H163 -0.49 7.65 15.30; H164 -0.72 5.93 15.06", "the path's end": "Al100 1.79 5.21 11.48; Al109 3.57 3.13 11.71; Al110 2.71 7.72 11.64; O114 1.63 6.71 12.69; O128 3.19 4.63 12.63; O129 2.28 9.15 12.82; H135 3.92 5.27 12.67; H151 2.20 4.59 14.93; Al155 1.79 7.75 14.11; H156 1.73 4.60 15.51; C157 3.37 7.56 15.30; H158 3.06 7.57 16.35; H159 4.10 8.38 15.21; H160 3.93 6.62 15.18; C161 0.20 8.09 15.25; H162 0.41 7.73 16.26; H163 -0.08 9.15 15.39; H164 -0.70 7.57 14.90"}, "notes_on_the_results": {"doubts": ["The path's start lies 0.41 eV above the adsorbed complex. No path up to it was converged, so a higher saddle may lie there. Or a much easier way may start from that complex.", "By the path's start, O114–H135 parted too. The equation doesn't show that, and the energies include it."]}, "run_times": ["search for the step's paths with the learned potential PET-MAD and D3(BJ) (164 atoms): 7,106 s on 16 vCPUs (AMD EPYC).", "first guesses at the step's saddles with the learned potential PET-MAD and D3(BJ) (164 atoms): 719 s on 16 vCPUs (AMD EPYC).", "searches for saddles and their ends with a learned potential, and not DFT, 3 runs (164 atoms): 35 to 246 s each on one shared H100.", "turning groups about their bonds, with no energies: 3 s on 4 vCPUs (AMD EPYC).", "relaxations with a learned potential, and not DFT, 2 runs (162 to 164 atoms): 29 to 53 s each on one shared H100.", "checks of the proposed structures with the learned potential PET-MAD and D3(BJ), 2 runs (164 atoms): 48 to 472 s each on 8 vCPUs (AMD EPYC).", "r²SCAN+rVV10 relaxation in VASP, with the learned potential PET-MAD choosing the steps, 12 runs (154 to 164 atoms): 390 to 659 s each on 32 vCPUs (AMD EPYC, Intel Xeon).", "r²SCAN+rVV10 single point in VASP, after a rough start in RPBE, 15 runs (154 to 164 atoms): 251 to 600 s each on 32 vCPUs (AMD EPYC, Intel Xeon).", "r²SCAN+rVV10 relaxation of a molecule in VASP, with the learned potential PET-MAD choosing the steps, 2 runs (2 to 10 atoms): 52 to 146 s each on 8 vCPUs (AMD EPYC).", "r²SCAN+rVV10 single point of a molecule in VASP, after a rough start in RPBE, 2 runs (2 to 10 atoms): 83 to 132 s each on 8 vCPUs (AMD EPYC).", "r²SCAN+rVV10 search for saddles and their ends in VASP, with the learned potential PET-MAD choosing the steps (164 atoms): 10,116 s on 32 vCPUs (AMD EPYC).", "search for the lowest product with the learned potential PET-MAD and D3(BJ) (164 atoms): 622 s on 16 vCPUs (AMD EPYC).", "relaxations with the learned potential PET-MAD and D3(BJ) (162 atoms): 397 s on 16 vCPUs (AMD EPYC).", "rev-vdW-DF2 single point in VASP, after a rough start in RPBE, 6 runs (154 to 164 atoms): 297 to 365 s each on 16 vCPUs (AMD EPYC, Intel Xeon).", "RPBE single point in VASP, after a rough start in RPBE, 6 runs (154 to 164 atoms): 199 to 349 s each on 16 vCPUs (AMD EPYC, Intel Xeon).", "HSE06-D3(BJ) single point in VASP, after a rough start in RPBE, 6 runs (154 to 164 atoms): 578 to 907 s each on 32 vCPUs (AMD EPYC, Intel Xeon).", "rev-vdW-DF2 single point of a molecule in VASP, after a rough start in RPBE, 2 runs (2 to 10 atoms): 35 to 65 s each on 8 vCPUs (AMD EPYC).", "RPBE single point of a molecule in VASP, after a rough start in RPBE, 2 runs (2 to 10 atoms): 19 to 56 s each on 8 vCPUs (AMD EPYC).", "HSE06-D3(BJ) single point of a molecule in VASP, after a rough start in RPBE, 2 runs (2 to 10 atoms): 24 to 54 s each on 8 vCPUs (AMD EPYC).", "r²SCAN+rVV10 force constants by finite differences in VASP, 5 runs (154 to 164 atoms): 4,406 to 14,752 s each on 32 vCPUs (AMD EPYC, Intel Xeon).", "r²SCAN+rVV10 force constants by finite differences in VASP, 2 runs (2 to 10 atoms): 259 to 2,002 s each on 8 vCPUs (AMD EPYC)."]}